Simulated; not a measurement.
{"formula": "Ga2Sn2S5", "space_group": "Pna2_1", "property": "relaxed structure and ground state", "method": {"name": "PBEsol", "program": "VASP 6.6.1", "in_general": "The crystal is relaxed with density functional theory in VASP, a plane-wave PAW code, using PBEsol, a GGA functional, with spin. DFT starts from a learned potential's guess (PET-MAD or PET-OMat) where that lies near the starting structure, and from the starting structure too where the guess goes far. A few collinear magnetic orders are tried wherever a moment survives, and the relaxation keeps the starting symmetry unless such an order lowers it. All this is at 0 K, for perfectly ordered crystals, without zero-point energy, spin–orbit coupling, a Hubbard U or long-range dispersion forces. VASP gives the energies, forces and stresses, and our own optimiser moves the atoms and the cell, with the stress corrected for the finite cutoff."}, "values": {"volume_Å3_per_atom": 22.89, "density_g_per_cm3": 4.33, "formation_energy_eV_per_atom": -0.602, "band_gap_eV": 1.43, "least_direct_gap_eV": 1.49, "magnetic_order": "none"}, "structure": {"cell": {"a": 12.337, "b": 6.198, "c": 10.777}, "sites": [["Ga", "4a", 0.1799, 0.1406, 0], ["Ga", "4a", 0.2334, 0.6346, 0.1695], ["Sn", "4a", 0.0185, 0.4458, 0.5243], ["Sn", "4a", 0.0481, 0.0487, 0.305], ["S", "4a", 0.0014, 0.134, 0.0595], ["S", "4a", 0.0601, 0.6341, 0.2492], ["S", "4a", 0.1696, 0.9551, 0.8168], ["S", "4a", 0.2122, 0.4865, 0.6486], ["S", "4a", 0.2252, 0.4906, 0.9762]], "relaxed_in": "PBEsol", "starting_structure": "a measured one from the Crystallography Open Database", "before_relaxation": {"space_group": "Pna2_1", "cell": {"a": 12.41, "b": 6.22, "c": 10.88}, "sites": [["Ga", "4a", 0.1804, 0.145, 0], ["Ga", "4a", 0.2321, 0.6374, 0.1695], ["Sn", "4a", 0.0212, 0.4455, 0.527], ["Sn", "4a", 0.0452, 0.0508, 0.3004], ["S", "4a", 0.0031, 0.138, 0.0578], ["S", "4a", 0.0595, 0.6377, 0.246], ["S", "4a", 0.1711, 0.964, 0.8156], ["S", "4a", 0.2142, 0.4879, 0.6471], ["S", "4a", 0.2271, 0.4934, 0.9778]]}}, "measured": ["Measured at an unlisted temperature: a = 12.410 Å, b = 6.220 Å and c = 10.880 Å (Acta Crystallographica C 39, 814, 1983; COD 2020143). The relaxed volume is 1.9% smaller. In the measured cell, the relaxed fractional coordinates put every atom within 0.06 Å of its measured place."], "notes_on_the_results": {"notes": ["Relaxed Ga₂Sn₂S₅: space group Pna2_1, 36 atoms in the primitive cell, 22.89 Å³ per atom, 4.33 g/cm³", "Neighbours: Ga1 and Ga2 have 4 S at 2.26 to 2.30 Å [GaS₄ tetrahedron, angles 100 to 118°]. Sn1 has 5 S at 2.64 to 3.23 Å and 1 Sn at 3.43 Å [1 more S at 3.62 Å]. Sn2 has 6 S at 2.64 to 3.43 Å and 1 Sn at 3.43 Å [1 more S at 3.68 Å]. S1 has 1 Ga at 2.29 Å and 3 Sn (1 at 2.64, 1 at 2.76 and 1 at 3.03 Å). S2 has 1 Ga at 2.30 Å and 3 Sn (1 at 2.64, 1 at 2.66 and 1 at 3.23 Å). S3 and S4 have 2 Ga at 2.28 to 2.29 Å (107 to 109° apart) and 1 Sn at 2.69 to 2.75 Å. S5 has 2 Ga at 2.26 and 2.27 Å (107° apart) and 1 Sn at 3.08 Å. The shortest Ga–Sn distance is 3.52 Å and Ga–Ga 3.63 Å.", "Formation energy: −0.602 eV per atom, from α-Ga (space group Cmce), white Sn (space group I4_1/amd; PBEsol puts this form 30 meV per atom lower than grey Sn) and orthorhombic S₈ (space group Fddd).", "Magnetism: no moments survive from a start with parallel spins.", "Band gap (PBEsol): 1.43 eV, indirect, from a point near k = (0, 0.25, 0) to a point near k = (0.48, 0.35, 0.05). At their nearest, the two edges' k-points lie 0.27 Å⁻¹ apart. The least direct gap is 1.49 eV, at a point near k = (0, 0.3, 0). Here k is in the reciprocal axes of the conventional cell."]}, "run_times": {"this_calculation": ["The learned potential PET-MAD, first guess at the structure, which DFT may not use (36 atoms): 17 s on 4 vCPUs (AMD EPYC).", "VASP, PBEsol single point, 2 runs (36 atoms): 3.8 min (8 k-points, spin-polarised, light settings) and 3.9 min (45 k-points) on 32 vCPUs.", "The learned potential PET-OMat, finite-difference Hessian to precondition DFT's relaxation (36 atoms): 14 s on 4 vCPUs (AMD EPYC).", "VASP, PBEsol relaxation (36 atoms, 8 k-points, 4 steps): 8.5 min on 32 vCPUs (Intel Xeon).", "VASP, PBEsol single point with band energies (36 atoms, 12 k-points, bands at 102 k-points): 38 min on 32 vCPUs (Intel Xeon).", "Together these used 29 vCPU-hours."]}}